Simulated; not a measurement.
{"material": "amorphous SiO₂/largely crystalline HfO₂ with an oxide layer of 50% Mg and 50% W", "family": "dipole layers between amorphous silica and largely crystalline hafnia", "design": {"dopant": "Mg", "codopant": "W", "share": 50}, "added_cations_1e14_per_cm2": {"Mg": 3.63, "W": 3.63}, "method": "Learned potentials made this structure. NEP89 quenched the two films, and PET-MAD relaxed them, and then, with every mass set to 25 u, melted the middle of the stack at 5000 K, held it at 3200 K for 4.5 ps, cooled it to 1400 K in 9 ps and then to 100 K, and relaxed it. r²SCAN at 500 eV (PAW, Γ point, dipole correction) then relaxed it for up to 12 steps, towards 0.12 eV/Å. Atoms tagged 0 stayed where the potentials put them, and those tagged 2 moved as one body. The undoped stacks' and crystalline oxides' values were calculated beforehand in the DFT code, with the same PAW files. A threshold shift is the vacuum step of a blank, which is the same stack with a layer of HfO₂, less this stack's.", "check_against_measurements": "This method missed its check: for six elements, differences between mean shifts were 0.32 V off, where 0.25 was allowed and predicting no change gives 0.44. That supports a large change's direction, and not its size. The other quantities are unchecked. No measured shift was compared for W.", "limits": "There is no silicon channel, gate metal or fixed charge, and the layer was put at the interface by hand. The potentials have no explicit long-range electrostatics. PET-MAD's energies favour large dipoles more than r²SCAN's do, so it probably exaggerates differences between layers. The slab's free faces can set its gap. The melt's height is fixed by an assumed volume for each oxide, which the added thickness mostly repeats.", "note": "This is one small glass. Its step scatters from glass to glass by 0.6 to 1.2 V, depending on the layer, so only the mean of many is a prediction. A state's shares are as the DFT code divides it among the atoms, and another division would give other shares.", "zero_of_the_shifts": "The blank only adds HfO₂ to HfO₂, which should shift nothing, yet its vacuum step lies 0.26 ± 0.05 V from that of the stack with no layer, for an unknown cause. So the zero of these shifts is unsure by about that much, and those from the blank were mostly more negative than the measured ones. This layer's mean shift is negative from the blank and positive from the stack with no layer, so the calculation doesn't show which way it moves a threshold.", "threshold_shift_of_all_cells_V": {"mean": -0.218, "standard_error": 0.084, "cells": 128, "mean_from_the_stack_with_no_layer": 0.047}, "r2SCAN": {"vacuum_step_hafnia_less_silica_eV": -1.016, "slab_gap_eV": 3.298, "highest_filled_state_shares": {"O": 0.95, "Si": 0.01, "Hf": 0.03, "W": 0.01, "Mg": 0.01}, "lowest_empty_state_shares": {"O": 0.41, "Si": 0.0, "Hf": 0.05, "W": 0.53, "Mg": 0.01}, "threshold_shift_V": 0.132, "largest_force_left_eV_per_angstrom": 0.103, "dopants": {"Mg": {"effective_coordination_number": 3.91, "oxygen_bond_angstrom": 2.001, "share_of_its_oxygens_on_Si": 0.31, "share_of_its_oxygens_on_Hf": 0.54}, "W": {"effective_coordination_number": 4.37, "oxygen_bond_angstrom": 1.829, "share_of_its_oxygens_on_Si": 0.0, "share_of_its_oxygens_on_Hf": 0.79}}, "Si_O_Si_bridges": 45, "oxygens_on_one_Si": 6, "O_O_bonds": 0}, "structure_from_the_learned_potentials": {"cell_angstrom": [10.5, 10.5, 29.0], "elements": "O Si O O O O Si O O O Si O O Si O O Si Si Si O O Si O O O Si Si O Si O O O Si O O Si Si O O Si O Si O Si O O O O Si Si O O Si O O Si O O Si O O O O O O O Si O O O Si O O O Hf O O O O O Hf O O Hf O O Hf O O O Hf O O O Hf O O O Hf O Hf O O O O O O O O O O O Hf O O Hf Hf Hf O O Hf O O Hf Hf Hf Hf Hf Hf Hf O O O Hf Hf Hf O O O O O O Hf O O W O O O O O Mg W O Mg O W O O O Mg O W O Mg O O O", "tags": "010010001011001101110100101100110100100110001000000100100001011101101111112212221112112212212112212111222112122222112122222121222111111121111212111111111111111111111111", "positions_angstrom": [[7.891, 5.193, 6.179], [9.351, 1.995, 10.22], [6.822, 0.282, 7.909], [1.609, 0.13, 7.86], [1.796, 1.436, 10.148], [0.536, 1.276, 5.738], [8.693, 3.921, 6.843], [8.406, 7.182, 7.88], [3.559, 10.366, 11.464], [0.491, 7.145, 7.773], [8.8, 4.74, 9.926], [7.841, 1.751, 9.736], [2.058, 3.404, 5.229], [9.74, 7.282, 8.819], [9.761, 6.033, 9.897], [7.024, 9.049, 9.813], [4.563, 2.6, 8.118], [2.82, 8.92, 11.058], [3.383, 5.972, 11.656], [7.245, 4.92, 10.373], [5.439, 8.671, 7.612], [1.209, 0.715, 11.487], [3.94, 5.146, 5.091], [1.858, 6.798, 5.5], [3.047, 5.806, 10.045], [4.308, 0.776, 5.789], [6.213, 6.135, 10.74], [1.311, 9.576, 11.349], [6.03, 9.64, 8.763], [7.02, 7.79, 5.706], [5.911, 0.241, 14.101], [5.523, 1.548, 11.748], [7.302, 1.797, 8.175], [9.449, 8.45, 9.945], [4.41, 7.724, 5.345], [0.564, 7.515, 6.176], [8.076, 8.53, 10.888], [9.622, 7.086, 5.549], [4.414, 2.258, 5.04], [4.484, 0.997, 10.651], [10.016, 1.011, 11.386], [1.221, 1.483, 8.662], [6.127, 2.892, 8.216], [3.434, 6.524, 5.826], [5.028, 5.758, 11.8], [3.928, 3.719, 7.163], [5.436, 10.142, 5.432], [4.317, 1.161, 7.381], [8.194, 6.815, 6.3], [3.628, 3.622, 5.574], [8.135, 2.38, 6.891], [1.714, 4.607, 15.443], [0.884, 2.815, 6.158], [3.536, 6.479, 7.436], [10.125, 1.571, 8.873], [1.424, 10.497, 6.238], [8.848, 4.271, 8.404], [2.868, 0.084, 5.501], [5.616, 8.594, 5.996], [9.497, 3.517, 10.757], [0.703, 9.109, 5.919], [7.293, 7.178, 11.39], [2.559, 4.913, 12.538], [4.95, 10.43, 9.572], [10.112, 3.799, 6.07], [4.099, 2.306, 9.683], [3.784, 6.852, 9.018], [1.507, 2.741, 7.675], [5.387, 6.695, 9.429], [8.163, 9.417, 12.231], [6.157, 1.651, 13.254], [3.182, 8.328, 9.545], [0.049, 9.511, 16.672], [4.773, 10.034, 18.537], [10.108, 0.605, 22.43], [8.36, 9.989, 22.143], [10.265, 0.261, 20.126], [6.608, 9.667, 23.955], [8.359, 7.265, 21.951], [8.356, 2.016, 21.944], [1.636, 2.395, 16.717], [4.624, 7.503, 18.963], [1.111, 3.947, 17.824], [4.857, 8.52, 23.532], [1.994, 9.158, 18.5], [2.851, 2.336, 15.102], [1.357, 8.521, 23.536], [1.356, 4.743, 22.146], [8.616, 10.468, 17.776], [4.857, 9.99, 22.141], [8.357, 3.267, 23.53], [3.499, 5.088, 17.706], [8.358, 4.74, 22.144], [8.336, 2.229, 16.209], [8.355, 6.877, 19.527], [3.108, 1.974, 23.899], [3.112, 7.226, 23.908], [9.931, 5.693, 20.363], [6.607, 5.854, 22.435], [3.872, 10.039, 15.924], [4.58, 1.348, 15.595], [2.692, 3.302, 19.894], [4.855, 4.742, 22.144], [6.604, 7.226, 23.903], [6.606, 1.975, 23.897], [3.132, 1.737, 17.82], [8.031, 7.178, 17.45], [4.854, 7.267, 21.948], [0.254, 1.408, 15.503], [4.855, 2.016, 21.944], [10.104, 1.973, 23.902], [1.357, 9.991, 22.143], [3.107, 0.605, 22.429], [1.354, 7.269, 21.953], [8.284, 4.819, 18.652], [8.696, 3.664, 20.2], [8.359, 8.519, 23.534], [1.67, 3.444, 13.622], [3.106, 9.667, 23.956], [1.354, 2.018, 21.946], [4.856, 3.267, 23.529], [10.109, 9.666, 23.959], [10.105, 7.224, 23.912], [1.349, 4.861, 19.723], [10.107, 5.857, 22.438], [1.518, 1.738, 19.815], [1.356, 3.269, 23.532], [6.609, 0.604, 22.428], [3.106, 5.857, 22.436], [7.017, 3.488, 17.575], [9.882, 8.27, 19.17], [3.155, 0.669, 20.339], [6.264, 0.51, 20.31], [4.852, 5.432, 19.371], [5.399, 8.969, 20.114], [4.682, 1.628, 19.219], [6.606, 4.415, 23.957], [6.631, 5.936, 20.328], [5.661, 1.95, 17.185], [5.555, 3.481, 19.266], [2.599, 7.279, 16.254], [10.106, 4.414, 23.96], [3.86, 8.658, 17.276], [3.105, 4.415, 23.959], [0.605, 1.135, 18.018], [6.893, 6.524, 16.255], [10.302, 3.622, 13.791], [8.593, 10.274, 14.793], [0.054, 3.202, 20.141], [7.734, 2.059, 13.182], [7.507, 4.757, 15.752], [8.498, 3.46, 14.468], [2.068, 5.684, 16.881], [1.662, 1.602, 12.72], [8.115, 0.3, 19.631], [5.394, 7.577, 16.392], [9.263, 0.629, 16.212], [3.069, 5.786, 20.334], [5.954, 5.321, 17.546], [3.081, 7.594, 11.994], [8.921, 0.555, 12.937], [7.34, 7.322, 14.704], [0.291, 9.636, 18.458], [1.058, 6.344, 18.228], [7.086, 9.107, 13.945], [7.966, 2.294, 19.023], [7.256, 8.602, 19.782], [5.373, 2.658, 14.226]]}, "structure_after_r2SCAN": {"cell_angstrom": [10.5, 10.5, 29.0], "elements": "O Si O O O O Si O O O Si O O Si O O Si Si Si O O Si O O O Si Si O Si O O O Si O O Si Si O O Si O Si O Si O O O O Si Si O O Si O O Si O O Si O O O O O O O Si O O O Si O O O Hf O O O O O Hf O O Hf O O Hf O O O Hf O O O Hf O O O Hf O Hf O O O O O O O O O O O Hf O O Hf Hf Hf O O Hf O O Hf Hf Hf Hf Hf Hf Hf O O O Hf Hf Hf O O O O O O Hf O O W O O O O O Mg W O Mg O W O O O Mg O W O Mg O O O", "tags": "010010001011001101110100101100110100100110001000000100100001011101101111112212221112112212212112212111222112122222112122222121222111111121111212111111111111111111111111", "positions_angstrom": [[7.891, 5.193, 6.179], [9.355, 1.984, 10.204], [6.822, 0.282, 7.909], [1.609, 0.13, 7.86], [1.798, 1.427, 10.141], [0.536, 1.276, 5.738], [8.693, 3.921, 6.843], [8.406, 7.182, 7.88], [3.578, 10.337, 11.456], [0.491, 7.145, 7.773], [8.817, 4.729, 9.927], [7.842, 1.754, 9.732], [2.058, 3.404, 5.229], [9.74, 7.282, 8.819], [9.765, 6.031, 9.893], [7.026, 9.016, 9.786], [4.563, 2.6, 8.118], [2.844, 8.896, 11.046], [3.404, 5.952, 11.636], [7.262, 4.888, 10.375], [5.439, 8.671, 7.612], [1.199, 0.666, 11.448], [3.94, 5.146, 5.091], [1.858, 6.798, 5.5], [3.07, 5.789, 10.028], [4.308, 0.776, 5.789], [6.23, 6.106, 10.719], [1.325, 9.535, 11.279], [6.03, 9.64, 8.763], [7.02, 7.79, 5.706], [5.989, 0.177, 14.027], [5.462, 1.602, 11.786], [7.302, 1.797, 8.175], [9.46, 8.458, 9.926], [4.41, 7.724, 5.345], [0.564, 7.515, 6.176], [8.083, 8.509, 10.858], [9.622, 7.086, 5.549], [4.414, 2.258, 5.04], [4.481, 1.005, 10.665], [10.012, 0.968, 11.336], [1.221, 1.483, 8.662], [6.127, 2.892, 8.216], [3.434, 6.524, 5.826], [5.049, 5.752, 11.785], [3.928, 3.719, 7.163], [5.436, 10.142, 5.432], [4.317, 1.161, 7.381], [8.194, 6.815, 6.3], [3.628, 3.622, 5.574], [8.135, 2.38, 6.891], [1.809, 4.481, 15.378], [0.884, 2.815, 6.158], [3.536, 6.479, 7.436], [10.123, 1.571, 8.852], [1.424, 10.497, 6.238], [8.848, 4.271, 8.404], [2.868, 0.084, 5.501], [5.616, 8.594, 5.996], [9.526, 3.502, 10.74], [0.703, 9.109, 5.919], [7.31, 7.154, 11.354], [2.593, 4.873, 12.494], [4.985, 10.454, 9.587], [10.112, 3.799, 6.07], [4.091, 2.306, 9.679], [3.809, 6.835, 9.012], [1.507, 2.741, 7.675], [5.413, 6.647, 9.396], [8.18, 9.391, 12.192], [6.184, 1.622, 13.263], [3.231, 8.316, 9.535], [0.168, 9.432, 16.552], [4.859, 9.92, 18.427], [10.225, 0.466, 22.359], [8.477, 9.85, 22.072], [10.348, 0.144, 20.047], [6.725, 9.528, 23.884], [8.476, 7.127, 21.88], [8.473, 1.877, 21.873], [1.771, 2.342, 16.628], [4.729, 7.394, 18.894], [1.157, 3.907, 17.7], [4.974, 8.381, 23.461], [2.09, 9.01, 18.39], [2.885, 2.22, 14.958], [1.474, 8.382, 23.465], [1.474, 4.604, 22.075], [8.801, 10.409, 17.725], [4.974, 9.851, 22.07], [8.474, 3.128, 23.459], [3.591, 5.018, 17.59], [8.475, 4.602, 22.072], [8.453, 2.15, 16.12], [8.465, 6.774, 19.414], [3.226, 1.835, 23.828], [3.229, 7.087, 23.837], [10.04, 5.574, 20.281], [6.724, 5.716, 22.364], [4.001, 9.9, 15.81], [4.619, 1.27, 15.628], [2.782, 3.075, 19.615], [4.972, 4.603, 22.073], [6.721, 7.088, 23.832], [6.724, 1.836, 23.826], [3.44, 1.668, 17.451], [8.109, 7.088, 17.358], [4.971, 7.128, 21.877], [0.363, 1.335, 15.467], [4.972, 1.877, 21.872], [10.221, 1.834, 23.831], [1.474, 9.852, 22.072], [3.224, 0.466, 22.358], [1.471, 7.13, 21.882], [8.424, 4.721, 18.534], [8.8, 3.605, 20.108], [8.476, 8.38, 23.463], [1.709, 3.381, 13.555], [3.223, 9.528, 23.885], [1.471, 1.879, 21.875], [4.973, 3.128, 23.458], [10.226, 9.527, 23.888], [10.222, 7.085, 23.841], [1.458, 4.724, 19.619], [10.224, 5.718, 22.366], [1.559, 1.565, 19.825], [1.473, 3.13, 23.461], [6.726, 0.465, 22.357], [3.223, 5.718, 22.365], [7.129, 3.379, 17.482], [9.985, 8.163, 19.043], [3.265, 0.54, 20.239], [6.358, 0.406, 20.217], [4.987, 5.337, 19.258], [5.483, 8.885, 20.015], [4.772, 1.535, 19.083], [6.724, 4.276, 23.886], [6.777, 5.762, 20.249], [5.901, 1.755, 17.15], [5.655, 3.372, 19.156], [2.638, 7.202, 16.152], [10.224, 4.275, 23.888], [3.966, 8.54, 17.162], [3.222, 4.276, 23.888], [0.876, 1.008, 17.959], [6.988, 6.421, 16.149], [10.347, 3.559, 13.723], [8.671, 10.201, 14.72], [0.158, 3.091, 20.068], [7.756, 2.035, 13.108], [7.597, 4.67, 15.652], [8.542, 3.419, 14.373], [2.139, 5.61, 16.799], [1.646, 1.518, 12.694], [8.213, 0.259, 19.538], [5.461, 7.428, 16.291], [9.367, 0.556, 16.125], [3.2, 5.568, 20.258], [6.066, 5.21, 17.458], [3.092, 7.569, 11.98], [8.926, 0.523, 12.893], [7.448, 7.262, 14.63], [0.401, 9.528, 18.338], [1.21, 6.26, 18.213], [7.126, 9.052, 13.899], [8.09, 2.218, 18.953], [7.332, 8.463, 19.706], [5.472, 2.606, 14.313]]}, "run_times": ["melt and quench of 2 cells with the learned potential PET-MAD, 64 runs (168 atoms): 2,163 to 6,279 s each on 4 vCPUs (AMD EPYC, Intel Xeon).", "r²SCAN relaxation, 128 runs (168 atoms): 108 to 1,215 s each on 16 vCPUs (AMD EPYC, Intel Xeon).", "HSE06 single point, 4 runs (168 atoms): 489 to 774 s each on 16 vCPUs (AMD EPYC)."]}